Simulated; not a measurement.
{"series": "Ions by the loss of NiPr2 from SiMeₙ(NiPr2), in the gas", "what_changes": "the number of Me ligands, n", "about": "These values are gathered from the members' own records, and the series may have further members that aren't given here. A pair of members is compared in the methods that have both. The methods disagree on it if two put it in opposite orders, each by more than any stated margin, and it's otherwise too close to tell if one is within that margin. Signs are counted likewise. A percentage is null where the mean size is within the margin. Agreement between methods doesn't show that they're right.", "quantities": [{"quantity": "the threshold at 0 K of dissociative attachment, with the electron on what is lost, in eV", "methods_and_checks": ["A threshold is the least energy that an electron has to bring for the parts at rest, with no barrier or resonance calculated, and a negative one means that the step gives out energy. Single points in PySCF, in a triple-zeta basis with diffuse functions (quadruple zeta for CCSD(T)), on ωB97X-D3(BJ) structures, with a shared spin–orbit shift and, unless the value is vertical, zero-point energy. A member may never have been made. Each ion has the lowest form that any start reached. Other isomers weren't searched for, and may lie lower. Thresholds of attachment aren't checked against measurements."], "members": [{"member": "e⁻ + Si(NiPr2) → Si + NiPr2⁻", "ωB97M-V": 3.14, "PBE0-D3(BJ)": 3.19, "r²SCAN-D4": 3.08, "B2GP-PLYP-D3(BJ)": 3.15, "CCSD(T)": 3.06}, {"member": "e⁻ + SiMe2(NiPr2) → SiMe2 + NiPr2⁻", "ωB97M-V": 1.93, "PBE0-D3(BJ)": 2.22, "r²SCAN-D4": 2.18, "B2GP-PLYP-D3(BJ)": 2.11}, {"member": "e⁻ + SiMe3(NiPr2) → SiMe3 + NiPr2⁻", "ωB97M-V": 3.3, "PBE0-D3(BJ)": 3.08, "r²SCAN-D4": 2.89, "B2GP-PLYP-D3(BJ)": 3.18}], "agreement": {"margin": 0.05, "all methods": {"on_each_member's_sign": {"agree": 3, "disagree": 0}, "on_each_pair's_order": {"agree": 2, "disagree": 1}}, "PBE0-D3(BJ) against ωB97M-V": {"on_each_member's_sign": {"agree": 3, "disagree": 0}, "on_each_pair's_order": {"agree": 2, "disagree": 1}, "mean_difference": 0.04, "mean_absolute_difference_as_percent_of_the_mean_size": 6.7, "mean_absolute_difference_in_changes_between_members_as_percent_of_their_mean_size": 37.2}, "r²SCAN-D4 against ωB97M-V": {"on_each_member's_sign": {"agree": 3, "disagree": 0}, "on_each_pair's_order": {"agree": 2, "disagree": 1}, "mean_difference": -0.0733, "mean_absolute_difference_as_percent_of_the_mean_size": 8.6, "mean_absolute_difference_in_changes_between_members_as_percent_of_their_mean_size": 48.2}, "B2GP-PLYP-D3(BJ) against ωB97M-V": {"on_each_member's_sign": {"agree": 3, "disagree": 0}, "on_each_pair's_order": {"agree": 2, "disagree": 0, "too_close_to_tell": 1}, "mean_difference": 0.0233, "mean_absolute_difference_as_percent_of_the_mean_size": 3.7, "mean_absolute_difference_in_changes_between_members_as_percent_of_their_mean_size": 21.9}}}, {"quantity": "the threshold at 0 K of dissociative ionisation, in eV", "methods_and_checks": ["A threshold is the least energy that an electron has to bring for the parts at rest, with no barrier or resonance calculated, and a negative one means that the step gives out energy. Single points in PySCF, in a triple-zeta basis with diffuse functions (quadruple zeta for CCSD(T)), on ωB97X-D3(BJ) structures, with a shared spin–orbit shift and, unless the value is vertical, zero-point energy. A member may never have been made. Each ion has the lowest form that any start reached. Other isomers weren't searched for, and may lie lower. The check that follows covers only the members that are marked as within it. On 16 measured thresholds of dissociative ionisation (of halomethanes, three hydrides and three carbonyls), ωB97M-V is off by a mean of 0.25 eV (2.1%), which passes the limit of 3% that was set beforehand, as do its trends."], "members": [{"member": "e⁻ + Si(NiPr2) → Si⁺ + NiPr2 + 2 e⁻", "ωB97M-V": 11.78, "PBE0-D3(BJ)": 12.01, "r²SCAN-D4": 12.02, "B2GP-PLYP-D3(BJ)": 11.89, "CCSD(T)": 12.0}, {"member": "e⁻ + SiMe2(NiPr2) → SiMe2⁺ + NiPr2 + 2 e⁻", "ωB97M-V": 10.41, "PBE0-D3(BJ)": 10.41, "r²SCAN-D4": 10.31, "B2GP-PLYP-D3(BJ)": 10.49}, {"member": "e⁻ + SiMe3(NiPr2) → SiMe3⁺ + NiPr2 + 2 e⁻", "ωB97M-V": 10.08, "PBE0-D3(BJ)": 9.95, "r²SCAN-D4": 9.83, "B2GP-PLYP-D3(BJ)": 10.08}], "agreement": {"margin": 0.05, "all methods": {"on_each_member's_sign": {"agree": 3, "disagree": 0}, "on_each_pair's_order": {"agree": 3, "disagree": 0}}, "PBE0-D3(BJ) against ωB97M-V": {"on_each_member's_sign": {"agree": 3, "disagree": 0}, "on_each_pair's_order": {"agree": 3, "disagree": 0}, "mean_difference": 0.0333, "mean_absolute_difference_as_percent_of_the_mean_size": 1.1, "mean_absolute_difference_in_changes_between_members_as_percent_of_their_mean_size": 21.2}, "r²SCAN-D4 against ωB97M-V": {"on_each_member's_sign": {"agree": 3, "disagree": 0}, "on_each_pair's_order": {"agree": 3, "disagree": 0}, "mean_difference": -0.0367, "mean_absolute_difference_as_percent_of_the_mean_size": 1.8, "mean_absolute_difference_in_changes_between_members_as_percent_of_their_mean_size": 28.8}, "B2GP-PLYP-D3(BJ) against ωB97M-V": {"on_each_member's_sign": {"agree": 3, "disagree": 0}, "on_each_pair's_order": {"agree": 3, "disagree": 0}, "mean_difference": 0.0633, "mean_absolute_difference_as_percent_of_the_mean_size": 0.6, "mean_absolute_difference_in_changes_between_members_as_percent_of_their_mean_size": 6.5}}}, {"quantity": "the threshold at 0 K of dissociative attachment, with the electron on what remains, in eV", "methods_and_checks": ["A threshold is the least energy that an electron has to bring for the parts at rest, with no barrier or resonance calculated, and a negative one means that the step gives out energy. Single points in PySCF, in a triple-zeta basis with diffuse functions (quadruple zeta for CCSD(T)), on ωB97X-D3(BJ) structures, with a shared spin–orbit shift and, unless the value is vertical, zero-point energy. A member may never have been made. Each ion has the lowest form that any start reached. Other isomers weren't searched for, and may lie lower. Thresholds of attachment aren't checked against measurements."], "members": [{"member": "e⁻ + Si(NiPr2) → Si⁻ + NiPr2", "ωB97M-V": 2.6, "PBE0-D3(BJ)": 2.38, "r²SCAN-D4": 2.21, "B2GP-PLYP-D3(BJ)": 2.63, "CCSD(T)": 2.48}, {"member": "e⁻ + SiMe2(NiPr2) → SiMe2⁻ + NiPr2", "ωB97M-V": 2.34, "PBE0-D3(BJ)": 2.3, "r²SCAN-D4": 2.18, "B2GP-PLYP-D3(BJ)": 2.44}, {"member": "e⁻ + SiMe3(NiPr2) → SiMe3⁻ + NiPr2", "ωB97M-V": 3.11, "PBE0-D3(BJ)": 2.99, "r²SCAN-D4": 2.86, "B2GP-PLYP-D3(BJ)": 3.15}], "agreement": {"margin": 0.05, "all methods": {"on_each_member's_sign": {"agree": 3, "disagree": 0}, "on_each_pair's_order": {"agree": 2, "disagree": 0, "too_close_to_tell": 1}}, "PBE0-D3(BJ) against ωB97M-V": {"on_each_member's_sign": {"agree": 3, "disagree": 0}, "on_each_pair's_order": {"agree": 3, "disagree": 0}, "mean_difference": -0.127, "mean_absolute_difference_as_percent_of_the_mean_size": 4.7, "mean_absolute_difference_in_changes_between_members_as_percent_of_their_mean_size": 23.4}, "r²SCAN-D4 against ωB97M-V": {"on_each_member's_sign": {"agree": 3, "disagree": 0}, "on_each_pair's_order": {"agree": 2, "disagree": 0, "too_close_to_tell": 1}, "mean_difference": -0.267, "mean_absolute_difference_as_percent_of_the_mean_size": 9.9, "mean_absolute_difference_in_changes_between_members_as_percent_of_their_mean_size": 29.9}, "B2GP-PLYP-D3(BJ) against ωB97M-V": {"on_each_member's_sign": {"agree": 3, "disagree": 0}, "on_each_pair's_order": {"agree": 3, "disagree": 0}, "mean_difference": 0.0567, "mean_absolute_difference_as_percent_of_the_mean_size": 2.1, "mean_absolute_difference_in_changes_between_members_as_percent_of_their_mean_size": 9.1}}}]}